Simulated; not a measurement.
{"material": "amorphous Hf₀.₆Ho₀.₄O₁.₈ on GaN", "family": "amorphous insulators on GaN and silicon carbide", "design": {"channel": "GaN", "host": "Hf", "guest": "Ho", "share": 0.4, "nitrogen": 0}, "what": "one cell of amorphous Hf₀.₆Ho₀.₄O₁.₈", "formula": "Hf21Ho14O63", "method": "Quenched from the melt with the learned potential PET-MAD, which also gave the vibrations, and relaxed with its cell in r²SCAN (our DFT code). The gap with vibrations is from one snapshot, so its difference from the gap at rest is noisy. A gap is at Γ. It passes over one filled level for every 20 anions, and up to as many empty ones that are spread over fewer than ten atoms. The optical permittivity is from r²SCAN in VASP.", "check_against_measurements": {"summary": "Barriers for holes were compared with 18 photoemission values from three groups, mostly of simple oxides on GaN. A change of insulator within one group's values was 0.63 eV off, against 1.03 eV for predicting no change, but among the metal oxides alone it was hardly better than predicting no change. Barriers for electrons failed the same check (1.6 eV off, no better than no change), and oxynitrides, the interface's own dipole and the other properties are unchecked.", "properties": {"barrier for holes": {"bar": "missed, with an error in a change of 0.63 eV, where 0.5 was allowed and predicting no change gives 1.03", "least_change_taken_as_resolved": "0.65 eV"}}, "failed": {"barrier for electrons": "an error in a change of 1.63 eV, against a bar of 0.50 and 1.60 for predicting no change"}}, "known_limit": "Against 12 measured cases on GaN and SiC, ten of this method's conduction edges were within about 0.8 eV, as often high as low. MgO's was about 3 eV too low, and that of an oxide of Al and Ti 1.5 eV too high. So a change in the barrier for electrons between insulators was no better than predicting none. Where our DFT code holds a lanthanide's 4f shell in the core, it uses pslibrary's PAW files with an added f projector. That projector was set by agreement with VASP, so a repeat in VASP isn't wholly independent.", "caveats": ["The learned potential treated Ho as Y. DFT has Ho with its 4f shell in the core, so the edges leave out any 4f levels.", "By our own rule, a cell is partly crystallised if its cations' strongest Bragg peak is over half a perfect crystal's. Glassy ones have 0.15 to 0.4 of it, and some lie between.", "The hybrid's gaps of these glasses can miss those of real films by about 2 eV either way. Silica's is 9.9 eV against a measured 8.9 (Afanas'ev and Stesmans, 2000), and MgO's barriers on GaN are 2.3 eV for holes and 0.1 for electrons, against a measured 1.2 and 2.8 (Supardan and colleagues, 2019)."], "quench_ps": 13.8, "partly_crystallised": false, "density_g_cm3": 9.066, "optical_permittivity_zz": 4.012, "gap_ev": {"r2scan": 4.57, "hse06": 5.602, "dielectric_dependent_pbe0": 6.343, "dielectric_dependent_pbe0_with_vibrations": 5.964}, "cations": {"Hf": {"anions_around": 6.19, "median_bond_angstrom": 2.09}, "Ho": {"anions_around": 7.214, "median_bond_angstrom": 2.315}}, "largest_force_left_ev_angstrom": 0.06, "structure_from_learned_potential": {"lattice_angstrom": [[10.964, 0.0, 0.0], [0.0, 10.964, 0.0], [0.0, 0.0, 10.964]], "sites_fractional": [["Hf", 0.4726, 0.7746, 0.6002], ["Hf", 0.8281, 0.1655, 0.4672], ["Hf", 0.0336, 0.1848, 0.9818], ["Ho", 0.493, 0.3252, 0.4932], ["Ho", 0.4606, 0.8359, 0.8967], ["O", 0.1757, 0.9192, 0.5846], ["O", 0.4715, 0.1388, 0.6716], ["Hf", 0.2222, 0.9656, 0.0043], ["O", 0.9757, 0.3921, 0.7877], ["O", 0.3767, 0.8927, 0.7086], ["O", 0.1627, 0.1111, 0.1006], ["O", 0.3395, 0.7172, 0.3087], ["O", 0.983, 0.1803, 0.5606], ["Hf", 0.7388, 0.413, 0.2647], ["O", 0.3983, 0.4477, 0.3733], ["O", 0.1967, 0.1437, 0.6693], ["O", 0.3983, 0.6722, 0.765], ["O", 0.6386, 0.4754, 0.4146], ["Ho", 0.7941, 0.8081, 0.7328], ["O", 0.1792, 0.5708, 0.7365], ["Ho", 0.4708, 0.1898, 0.8797], ["O", 0.0737, 0.4339, 0.5095], ["Hf", 0.7278, 0.7519, 0.1147], ["O", 0.0765, 0.8565, 0.086], ["Ho", 0.2129, 0.6912, 0.1397], ["O", 0.1967, 0.4743, 0.218], ["Ho", 0.9385, 0.4956, 0.9693], ["Hf", 0.6963, 0.8484, 0.4101], ["O", 0.5664, 0.696, 0.46], ["O", 0.8794, 0.4098, 0.138], ["O", 0.8199, 0.9989, 0.6459], ["O", 0.8235, 0.7794, 0.2862], ["O", 0.629, 0.9433, 0.8178], ["O", 0.3922, 0.5589, 0.0871], ["O", 0.3912, 0.394, 0.8865], ["Ho", 0.0161, 0.4015, 0.2833], ["Hf", 0.6724, 0.5678, 0.5709], ["O", 0.5251, 0.4706, 0.6424], ["O", 0.6229, 0.7019, 0.6934], ["O", 0.5872, 0.1269, 0.0346], ["Hf", 0.1547, 0.2656, 0.535], ["O", 0.8726, 0.6834, 0.0345], ["O", 0.0151, 0.8772, 0.3895], ["O", 0.3804, 0.9082, 0.46], ["Hf", 0.3301, 0.0408, 0.5963], ["Hf", 0.2049, 0.7627, 0.7091], ["Ho", 0.9309, 0.9558, 0.2169], ["Hf", 0.0005, 0.5318, 0.6695], ["O", 0.1022, 0.61, 0.9998], ["O", 0.7855, 0.0101, 0.3791], ["Hf", 0.2764, 0.4146, 0.0673], ["O", 0.7394, 0.4314, 0.8868], ["O", 0.9119, 0.1197, 0.0934], ["O", 0.9219, 0.6403, 0.7999], ["O", 0.0378, 0.8312, 0.7485], ["O", 0.0566, 0.6784, 0.5563], ["Ho", 0.5843, 0.5157, 0.9942], ["Ho", 0.5016, 0.5938, 0.2918], ["O", 0.7977, 0.7306, 0.5252], ["O", 0.6219, 0.2499, 0.3397], ["O", 0.7127, 0.2283, 0.5927], ["O", 0.3731, 0.0278, 0.9221], ["O", 0.602, 0.7189, 0.9829], ["O", 0.3228, 0.1792, 0.4664], ["Hf", 0.3557, 0.4953, 0.7343], ["Ho", 0.2376, 0.541, 0.435], ["Hf", 0.8009, 0.3199, 0.761], ["O", 0.2281, 0.9447, 0.2828], ["O", 0.219, 0.8081, 0.8919], ["O", 0.6641, 0.1912, 0.817], ["O", 0.7614, 0.9286, 0.1145], ["O", 0.8165, 0.4707, 0.6308], ["O", 0.1113, 0.3496, 0.0088], ["O", 0.1172, 0.2438, 0.357], ["O", 0.5988, 0.9205, 0.5571], ["O", 0.1144, 0.6729, 0.3242], ["O", 0.9018, 0.1758, 0.8442], ["Hf", 0.6466, 0.0612, 0.6775], ["Hf", 0.5389, 0.209, 0.1826], ["Hf", 0.9446, 0.6955, 0.4036], ["Ho", 0.7623, 0.0533, 0.9593], ["O", 0.3683, 0.272, 0.1323], ["O", 0.2958, 0.3916, 0.5945], ["O", 0.1072, 0.0473, 0.8851], ["O", 0.3574, 0.8487, 0.091], ["O", 0.8585, 0.2883, 0.3456], ["O", 0.6116, 0.3693, 0.1285], ["Hf", 0.4148, 0.8893, 0.265], ["Hf", 0.0096, 0.771, 0.9281], ["O", 0.3022, 0.6984, 0.5485], ["Hf", 0.1908, 0.8304, 0.4212], ["O", 0.8723, 0.8936, 0.8941], ["Ho", 0.0186, 0.0314, 0.7054], ["Ho", 0.2591, 0.1456, 0.2696], ["O", 0.6684, 0.5815, 0.179], ["O", 0.4467, 0.0669, 0.2563], ["O", 0.879, 0.5354, 0.3486], ["O", 0.5846, 0.8173, 0.261]]}, "structure_after_r2scan": {"lattice_angstrom": [[10.852, 0.115, -0.015], [0.115, 10.919, 0.013], [-0.015, 0.013, 10.924]], "sites_fractional": [["Hf", 0.4697, 0.7763, 0.595], ["Hf", 0.801, 0.181, 0.4492], ["Hf", 0.0313, 0.1866, 0.9771], ["Ho", 0.4866, 0.3148, 0.5079], ["Ho", 0.4574, 0.8328, 0.8919], ["O", 0.1704, 0.9193, 0.5887], ["O", 0.4652, 0.1431, 0.6736], ["Hf", 0.2204, 0.9646, 0.0022], ["O", 0.9807, 0.3822, 0.7887], ["O", 0.3769, 0.8947, 0.7074], ["O", 0.1651, 0.1135, 0.0948], ["O", 0.3493, 0.7165, 0.3062], ["O", 0.9651, 0.1837, 0.5519], ["Hf", 0.758, 0.4434, 0.2554], ["O", 0.4074, 0.4436, 0.3792], ["O", 0.186, 0.1458, 0.6661], ["O", 0.394, 0.6712, 0.7611], ["O", 0.6534, 0.4769, 0.4099], ["Ho", 0.7957, 0.7991, 0.7409], ["O", 0.177, 0.5673, 0.7376], ["Ho", 0.4715, 0.189, 0.8877], ["O", 0.0745, 0.4357, 0.5098], ["Hf", 0.7419, 0.7656, 0.0964], ["O", 0.0768, 0.8539, 0.0892], ["Ho", 0.2187, 0.6924, 0.1453], ["O", 0.2043, 0.4806, 0.2243], ["Ho", 0.9459, 0.4923, 0.9615], ["Hf", 0.6985, 0.8482, 0.4069], ["O", 0.5647, 0.6938, 0.456], ["O", 0.873, 0.3993, 0.1163], ["O", 0.8166, 0.9864, 0.6676], ["O", 0.8311, 0.7839, 0.2802], ["O", 0.6183, 0.949, 0.8263], ["O", 0.3973, 0.5625, 0.0881], ["O", 0.3854, 0.3913, 0.8892], ["Ho", 0.0258, 0.3869, 0.247], ["Hf", 0.6702, 0.5661, 0.57], ["O", 0.5259, 0.4689, 0.6425], ["O", 0.6221, 0.7047, 0.6906], ["O", 0.5975, 0.151, 0.0434], ["Hf", 0.139, 0.2623, 0.5275], ["O", 0.8898, 0.6673, 0.0484], ["O", 0.0167, 0.8785, 0.3936], ["O", 0.3797, 0.9105, 0.4593], ["Hf", 0.3258, 0.044, 0.5982], ["Hf", 0.1962, 0.7602, 0.707], ["Ho", 0.9305, 0.9621, 0.2244], ["Hf", 0.0004, 0.5261, 0.6677], ["O", 0.1183, 0.6003, 0.0004], ["O", 0.7907, 0.0112, 0.3827], ["Hf", 0.2782, 0.423, 0.0652], ["O", 0.7367, 0.4305, 0.8852], ["O", 0.915, 0.1186, 0.0893], ["O", 0.9225, 0.6335, 0.8043], ["O", 0.0226, 0.8339, 0.7574], ["O", 0.0495, 0.6788, 0.5648], ["Ho", 0.59, 0.5218, 0.9998], ["Ho", 0.5064, 0.5859, 0.2879], ["O", 0.798, 0.7245, 0.519], ["O", 0.617, 0.2206, 0.3677], ["O", 0.7052, 0.2301, 0.6], ["O", 0.3737, 0.0277, 0.9253], ["O", 0.6085, 0.7203, 0.9732], ["O", 0.3168, 0.1772, 0.4635], ["Hf", 0.3543, 0.4925, 0.7342], ["Ho", 0.2402, 0.5355, 0.4327], ["Hf", 0.7973, 0.3154, 0.7598], ["O", 0.2292, 0.947, 0.2787], ["O", 0.2156, 0.8073, 0.8885], ["O", 0.6614, 0.19, 0.8202], ["O", 0.7564, 0.9445, 0.1267], ["O", 0.8182, 0.4684, 0.6301], ["O", 0.1052, 0.3498, 0.033], ["O", 0.1108, 0.2385, 0.3482], ["O", 0.599, 0.9226, 0.5534], ["O", 0.1259, 0.6802, 0.3308], ["O", 0.8977, 0.1693, 0.8415], ["Hf", 0.644, 0.0575, 0.6808], ["Hf", 0.5428, 0.2184, 0.1971], ["Hf", 0.9511, 0.6992, 0.4011], ["Ho", 0.7607, 0.0543, 0.9616], ["O", 0.3688, 0.2781, 0.1362], ["O", 0.2959, 0.3879, 0.5953], ["O", 0.1017, 0.0437, 0.8817], ["O", 0.3588, 0.844, 0.0873], ["O", 0.8569, 0.2976, 0.331], ["O", 0.5989, 0.3912, 0.1604], ["Hf", 0.4191, 0.8884, 0.259], ["Hf", 0.0122, 0.7633, 0.9359], ["O", 0.2968, 0.6994, 0.5454], ["Hf", 0.197, 0.834, 0.4209], ["O", 0.8446, 0.8606, 0.9249], ["Ho", 0.0142, 0.0326, 0.6979], ["Ho", 0.2621, 0.1452, 0.2639], ["O", 0.6776, 0.5995, 0.1703], ["O", 0.4484, 0.0663, 0.2445], ["O", 0.908, 0.5393, 0.321], ["O", 0.5901, 0.82, 0.2582]]}, "run_times": ["r²SCAN and HSE06 on the channel's crystal in our DFT code (4 atoms): 11 s on 16 vCPUs (Intel Xeon).", "melt, quench and vibrations of the glass with PET-MAD, 6 runs (98 atoms): 1,258 to 1,694 s each on 4 vCPUs (AMD EPYC).", "r²SCAN relaxation of the glass in our DFT code, 6 runs (98 atoms): 196 to 528 s each on 16 vCPUs (AMD EPYC, Intel Xeon).", "levels of the glass in our DFT code, once with HSE06 and twice with dielectric-dependent PBE0, 6 runs (98 atoms): 441 to 829 s each on 16 vCPUs (AMD EPYC, Intel Xeon).", "melt and quench of the insulator on the channel with PET-MAD, 10 runs (275 atoms): 1,005 to 2,086 s each on 16 vCPUs (AMD EPYC, Intel Xeon).", "r²SCAN relaxation of the stack in our DFT code, 10 runs (365 atoms): 457 to 1,437 s each on 16 vCPUs (Intel Xeon)."]}